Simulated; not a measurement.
{"property": "capture of carriers at a defect's level", "host": "α-Al₂O₃", "formula": "Al2O3", "space_group": "R-3c", "defect": "Pt on a site of Al", "symbol": "Pt_Al", "level": "(-4/-5)", "series": ["Capture at the levels of Pt_Al in α-Al₂O₃", "Capture at the (-4/-5) level of Pt_Al in α-Al₂O₃, alone and with a neighbouring defect", "Capture at the (-4/-5) level of defects on a site of Al in α-Al₂O₃", "Capture at the (-4/-5) level of Pt on a cation's site, in several hosts"], "method": "Every value is calculated by DFT, and not measured, in our plane-wave PAW DFT code. Each is under its method's name: the screened hybrid HSE06; DD-r²SCAN, which is r²SCAN with a share of 1/ε∞ = 0.322 of unscreened exact exchange; the middle-range hybrid HISS; or plain r²SCAN, whose gap is too narrow. The cell has 190 sites, on r²SCAN's lattice, with one mean-value k-point and smooth cutoffs centred on 510 eV (HSE06 and HISS) and 570 eV (DD-r²SCAN and r²SCAN). Each charge's start came from a search of many sites, shapes and spins in r²SCAN and HSE06. HSE06 relaxed those starts. To find two states that a downhill path joins, one charge's structure is then given the other charge and relaxed. Each method relaxed both states at those spins, and followed each along the line through the minima, with closed shells kept unpolarised. Lower electronic states were searched for at both minima's structures, and not at the other points. The points take a looser SCF tolerance than the default, which moved a test's energy by under 0.2 meV. Where the carrier leaves its orbital on the defect, the difference of the two curves is extended as a straight line. Levels have Kumagai and Oba's correction (Phys. Rev. B 89, 195205), and count from that method's own band edges. The ions beyond the cell are added, as a second vibration that a point charge displaces, to the relaxation energies, Huang–Rhys factors, light, barriers and cross-sections. Cross-sections follow Alkauskas, Yan and Van de Walle (Phys. Rev. B 90, 075202), on each method's anharmonic curves. All take HSE06's electron–phonon coupling with the bands within 26 meV of the edge, uncorrected for the cell's charge, and a point charge's Sommerfeld factor at HSE06's harmonic mean mass. That analysis is by our own code. There is no spin–orbit coupling, dispersion term, vibrational entropy or narrowing of the gap by vibrations.", "lab_check": {"result": "This kind missed most of the marks that were set before it was compared with measurements. Only its levels passed. The figures are HSE06's, mostly for Si, Ge and GaN, and no gate oxide or silicon nitride was checked.", "levels": "Passed in HSE06 and DD-r²SCAN, and missed in the other two. 55 of 57 were found, and missed by 0.13 eV on average (10% of the gap), and by up to 0.67. DD-r²SCAN's missed by 0.13, HISS's by 0.18 and r²SCAN's by 0.28. Differences within a host missed by 0.14 eV, which is 90% of their mean size, though those over 0.2 eV had the right sign in 93% of pairs. The only three in oxides (Ga₂O₃ and ZnO) were all about 0.4 eV too shallow (34 to 71% of their depth). HSE06's gaps of GaN and AlN are 8% too narrow, and the other hybrids' 5 to 16% too wide. Oxides' gaps may be further off.", "relaxation_energies": "Missed. 20 were too large by 0.17 eV on average (53% of the measured mean), as an offset and not a factor, and the other hybrids' were larger still. In GaN about 0.07 eV of that comes from how the measured ones are defined. Changes within a host were good to 28%, and those over 0.1 eV had the right sign in 96% of pairs. Ten phonon energies were 37% too low, largely as they leave out the ions beyond the cell.", "light": "Missed. All 16 energies were too low, by 0.45 eV on average (17%; DD-r²SCAN's missed by 12% and HISS's by 11%) and by up to 1.3 in ZnO, though changes over 0.2 eV within a host all had the right sign. Ten widths in GaN were within 11% on average, but their order was unreliable.", "cross_sections": "Missed badly. 30 of 44 got a value. The 16 that release under three times their relaxation energy were off by a median factor of 10, and by up to 10⁵. The other 14 were off by a median factor of about 6,000, and by up to 10¹⁰ or more, nearly all too low, as were all 7 at attractive centres.", "barriers": "Missed. The cross-sections' own had a value for only 11, which missed by 0.02 eV on average, or as much as their size. Of the 16 classical barriers on the curves, 8 were under 0.1 eV, and the rest were 0.12 to 2.3 eV. So a high barrier or a small cross-section here doesn't show that the real capture is slow."}, "known_error": "A random sample, of 69 levels of 25 defects, was repeated in HSE06 in a cell about twice as large, at one k-point. In gaps over 2 eV the levels moved by 0.3% of the gap on average, the relaxation energies by 1.5% of their mean and the barriers by 5% of theirs. In narrower gaps those were 1.3%, 7% and 27%, the last mostly in a few cases. Cross-sections typically moved under twofold, but at worst by over 10⁵ (in Ge). By the later, fuller set of those repeats, about one in nine distances between the minima, and one in seven Huang–Rhys factors, moved by 10% or more. Searching 26 crossings in all coordinates changed their barriers by about 20% of their mean, and lowered 5 by over 0.1 eV. In a small cell, VASP's HSE06 repeated 172 sums of the two relaxation energies to 0.3% of their mean in the wider gaps, and to 0.5% in the narrower. In one more it ended in another electronic state, and was 55% higher. A barrier that rests on an extended curve is rough. Searching 47 defects again, with three times the random moves, found a state that was over 0.1 eV lower at 5 of their 154 stable charges (3%), all in oxides.", "definitions": "Q is the mass-weighted distance along the straight line from the higher charge's minimum (x = 0) to the lower's (x = 1). A charge's relaxation energy is its energy at the other's structure above its own minimum. Its phonon energy is from the cell's curvature along Q about that minimum, and its Huang–Rhys factor counts the phonons in its relaxation. A barrier on the curves is the least classical energy at which the two states meet, with the carrier at its band's edge. Tunnelling or a crossing off the line can make a real activation energy far lower, and a repulsive centre's field adds to it. Marcus's is (released − λ)²/4λ, for the mean relaxation energy λ, where the two are within twofold. A capture is inverted if it releases more than the final charge's relaxation energy. Light's energies are vertical ones, between the level and that band's edge. They're given where they lie in the gap and both charges keep the carrier on the defect, and don't show that it glows. A width is at half height, for a Gaussian. It takes one vibration along the line for all those in the cell, and so is narrower than they would give wherever soft and stiff ones both take part. A cross-section is for direct capture by many phonons alone, into one final structure, and is the coefficient over √(3kT/m), with the density-of-states mass. It leaves out capture through excited or hydrogen-like states, other vibrations, Auger capture and light, so a real one can be far larger. The carrier is taken to be in its band, though many oxides trap holes by themselves. A host's atom between the sites, with an empty site beside it, has sometimes just swung aside by about 1 Å, with its bonds whole. A small v is a vacancy.", "notes_with_values_in_HSE06_unless_they_name_another_method": ["Some of these results are doubtful; see the notes after them."], "band_gap_eV": {"HSE06": 8.11, "DD-r²SCAN": 10.15, "HISS": 9.45, "r²SCAN": 7.15}, "level_above_valence_band_eV": {"HSE06": 6.71, "DD-r²SCAN": 7.79, "HISS": 7.39, "r²SCAN": 5.96}, "distance_between_the_minima_u½Å": {"HSE06": 7.66, "DD-r²SCAN": 8.09, "HISS": 7.93, "r²SCAN": 7.58}, "longest_move_of_an_atom_Å": {"HSE06": 0.96, "DD-r²SCAN": 0.98, "HISS": 0.98, "r²SCAN": 0.96}, "part_of_each_relaxation_energy_from_ions_beyond_the_cell_eV": 0.39, "states": [{"charge": -4, "net_spin_μB": 1, "structure_in_HSE06": "One Pt lies between the sites, with 4 O at 2.10 to 2.66 Å and 4 Al at 2.39 to 2.71 Å. One O lies between the sites, with 3 Al at 1.82 to 1.91 Å, 1 Pt at 2.10 Å and 1 O at 2.12 Å. A 6-fold site of Al is empty, 1.23 Å from the Pt and 2.29 Å from the O. A 4-fold site of O is empty, 1.08 Å from the Pt and 1.28 Å from the O. The two empty sites are 1.86 Å apart. Those two atoms are 2.10 Å apart.", "relaxation_energy_eV": {"HSE06": 1.89, "DD-r²SCAN": 2.01, "HISS": 1.99, "r²SCAN": 1.86}, "phonon_energy_meV": {"HSE06": 42, "DD-r²SCAN": 43, "HISS": 43, "r²SCAN": 42}, "Huang_Rhys_factor": {"HSE06": 39.0, "DD-r²SCAN": 41.0, "HISS": 40.0, "r²SCAN": 39.0}}, {"charge": -5, "net_spin_μB": 0, "structure_in_HSE06": "One O lies between the sites, with 4 Al at 1.87 to 1.91 Å and 4 O at 2.13 to 2.43 Å. One Pt lies 0.94 Å from a 4-fold site of O, with 4 Al at 2.25 to 2.85 Å and 8 O at 2.30 to 2.89 Å. One O lies between the sites, with 4 Al at 1.83 to 1.94 Å and 2 O at 2.13 to 2.18 Å. A 6-fold site of Al is empty, 3.79 Å from the O, 1.17 Å from the Pt and 3.16 Å from the O. A 4-fold site of O is empty, 1.14 Å from the O, 3.43 Å from the Pt and 1.06 Å from the O. The two empty sites are 3.56 Å apart. Of the host's other atoms, these have drawn apart: O–Al from 1.97 to 2.66 Å. Only an atom's twelve nearest neighbours are counted, and others may be as near as the last.", "relaxation_energy_eV": {"HSE06": 2.28, "DD-r²SCAN": 2.52, "HISS": 2.53, "r²SCAN": 2.2}, "phonon_energy_meV": {"HSE06": 49, "DD-r²SCAN": 50, "HISS": 50, "r²SCAN": 48}, "Huang_Rhys_factor": {"HSE06": 42.0, "DD-r²SCAN": 47.0, "HISS": 47.0, "r²SCAN": 41.0}}], "electron_capture": {"reaction": "Pt_Al(-4) + e⁻ → Pt_Al(-5)", "centre": "repulsive", "energy_released_eV": {"HSE06": 1.41, "DD-r²SCAN": 2.36, "HISS": 2.05, "r²SCAN": 1.19}, "barrier_on_the_curves_eV": {"DD-r²SCAN": 0.01, "HISS": 0.09}, "Marcus's_barrier_eV": {"HSE06": 0.05, "DD-r²SCAN": 0.0, "HISS": 0.0, "r²SCAN": 0.09}, "absorbed_light_that_frees_the_carrier_eV": {"HSE06": 3.3, "DD-r²SCAN": 4.37, "HISS": 4.04, "r²SCAN": 3.06}, "doubts_on_the_cross_section": "A point charge overstates the repulsion of so heavy or weakly screened a carrier.", "direct_multiphonon_cross_section_at_300_K_cm²": {"HSE06": "under 1e-24", "DD-r²SCAN": 2.7e-20, "HISS": 3.3e-21, "r²SCAN": "under 1e-24"}, "in_HSE06": {"coupling_eV_per_u½Å": 0.033, "coupling_taken_at": "Pt_Al(-5)", "Sommerfeld_factor_at_300_K": 3e-07}}, "hole_capture": {"reaction": "Pt_Al(-5) + h⁺ → Pt_Al(-4)", "centre": "attractive", "energy_released_eV": {"HSE06": 6.71, "DD-r²SCAN": 7.79, "HISS": 7.39, "r²SCAN": 5.96}, "barrier_on_the_curves_eV": {"HSE06": "over 2.5", "DD-r²SCAN": "over 2.5", "HISS": "over 2.5", "r²SCAN": "over 2.5"}, "Marcus's_barrier_eV": {"HSE06": "over 2.5", "DD-r²SCAN": "over 2.5", "HISS": "over 2.5", "r²SCAN": 1.9}, "emitted_light_eV": {"HSE06": 4.81, "DD-r²SCAN": 5.78, "HISS": 5.41, "r²SCAN": 4.09}, "its_width_at_0_K_eV": {"HSE06": 0.51, "DD-r²SCAN": 0.51, "HISS": 0.51, "r²SCAN": 0.5}, "doubts_on_the_cross_section": "In HSE06 the capture releases over three times its relaxation energy, where one vibration gives far too little, and other routes usually take over. An attractive centre often captures much faster through its hydrogen-like states.", "direct_multiphonon_cross_section_at_300_K_cm²": {"HSE06": "under 1e-24", "DD-r²SCAN": "under 1e-24", "HISS": "under 1e-24", "r²SCAN": "under 1e-24"}, "in_HSE06": {"coupling_eV_per_u½Å": 0.031, "coupling_taken_at": "Pt_Al(-4)", "Sommerfeld_factor_at_300_K": 77.0}}, "agreement_between_methods": {"the_level_lies": {"in the gap's upper half": "HSE06, DD-r²SCAN, HISS and r²SCAN"}, "the_lower_barrier_on_the_curves_is": {"the electron's": "HSE06, DD-r²SCAN, HISS and r²SCAN"}, "the_electron's_capture_is": {"not inverted": "HSE06, DD-r²SCAN, HISS and r²SCAN"}, "the_hole's_capture_is": {"inverted": "HSE06, DD-r²SCAN, HISS and r²SCAN"}, "range_of_λ_among_the_hybrids_as_percent_of_its_mean": 8}, "atoms_in_HSE06": {"orbital_that_takes_the_carrier": "By Löwdin's projections at x = 0.44 and one k-point, which can make like atoms differ, it has 38% on Pt1 (mostly d), 16% on O1 (mostly p), 8% on Al1 (mostly p) and 7% on Al4 (mostly p), and 1% on the half of the atoms that is furthest from the defect.", "bonds_and_near_distances_that_change_most_Å_from_-4_to_-5": ["Al7–O4 3.209 → 1.885", "Al5–O4 1.931 → 3.006", "Al5–O1 2.605 → 1.833", "Pt1–O1 2.096 → 2.813", "Al7–O11 1.981 → 2.405", "O10–Al1 2.065 → 2.484"], "columns": "atom | place at x = 0, in Å from the defect's middle | move to x = 1, in Å | moments at x = 0 and 1, in μB | Bader charges likewise", "nearest_atoms": ["Pt1 | 0.10 0.54 0.61 | -0.06 -0.09 -0.13 | 0.42 0.00 | -0.92 -1.50", "O1 | -0.14 -1.19 -0.54 | -0.43 -0.73 -0.36 | 0.17 0.00 | -1.55 -1.74", "Al1 | 0.46 -1.77 1.08 | -0.10 0.01 -0.35 | 0.04 0.00 | 2.54 2.48", "Al2 | 0.35 -1.62 -2.28 | 0.01 -0.13 -0.22 | 0.01 0.00 | 2.58 2.58", "Al3 | -1.79 -0.32 -0.93 | 0.10 -0.02 -0.15 | 0.00 0.00 | 2.57 2.54", "Al4 | -1.86 -0.31 1.75 | 0.01 -0.04 -0.07 | 0.04 0.00 | 2.52 2.52", "O2 | 2.36 0.89 0.43 | -0.06 -0.01 0.01 | 0.00 0.00 | -1.66 -1.66", "O3 | -0.36 2.74 0.43 | 0.02 -0.02 0.00 | 0.05 0.00 | -1.65 -1.67", "O4 | -1.45 -1.95 -2.02 | -0.03 0.66 -0.70 | 0.01 0.00 | -1.72 -1.72", "O5 | 1.25 2.37 -1.92 | 0.02 -0.01 0.01 | 0.00 0.00 | -1.71 -1.71", "O6 | -1.08 0.99 -1.95 | 0.03 0.10 -0.03 | 0.00 0.00 | -1.71 -1.71", "O7 | 1.46 -0.25 -2.07 | -0.15 -0.08 0.09 | 0.00 0.00 | -1.71 -1.71", "O8 | -0.29 -3.37 0.41 | 0.05 -0.11 0.18 | 0.00 0.00 | -1.73 -1.74", "Al5 | -1.93 -3.09 -0.53 | 0.07 -0.02 0.18 | 0.00 0.00 | 2.59 2.58", "Al6 | 0.45 0.98 3.26 | 0.01 0.02 0.10 | 0.04 0.00 | 2.57 2.58", "O9 | 1.41 -0.51 2.78 | -0.03 0.07 0.01 | 0.04 0.00 | -1.72 -1.72", "O10 | 1.21 -3.02 2.54 | 0.04 -0.03 0.11 | 0.00 0.00 | -1.73 -1.72", "Al7 | -1.88 -0.36 -4.77 | 0.07 -0.12 0.39 | 0.00 0.00 | 2.58 2.58", "O11 | -1.17 0.90 -6.12 | 0.01 0.07 -0.07 | 0.00 0.00 | -1.73 -1.72"]}, "curves_in_HSE06": {"columns": "x | Q in u½Å | the cell's energy in eV above its own minimum, of Pt_Al(-4) | of Pt_Al(-5). Brackets mark a point that the curve leaves out, as one charge's electrons are changing their state there or before it, and a dash one that wasn't obtained.", "points": ["-0.36 | -2.76 | 2.649 | 5.265", "-0.28 | -2.16 | 1.440 | 3.939", "-0.20 | -1.52 | 0.634 | 2.983", "-0.12 | -0.95 | 0.221 | 2.412", "0.00 | 0.00 | 0.000 | 1.883", "0.11 | 0.85 | 0.124 | 1.680", "0.22 | 1.70 | 0.412 | 1.591", "0.33 | 2.55 | 0.751 | 1.510", "0.44 | 3.41 | 1.057 | 1.367", "0.56 | 4.26 | 1.275 | 1.131", "0.67 | 5.11 | 1.380 | 0.813", "0.78 | 5.96 | 1.391 | 0.457", "0.89 | 6.81 | 1.383 | 0.143", "1.00 | 7.66 | 1.496 | 0.000", "1.12 | 8.56 | 1.980 | 0.250", "1.17 | 9.00 | 2.473 | 0.636", "1.25 | 9.54 | 3.411 | 1.451", "1.31 | 10.03 | 4.734 | 2.665"]}, "host_crystal": {"primitive_cell_Å": ["-4.7596 0.0000 0.0000", "2.3798 -4.1219 0.0000", "-2.3798 1.3740 4.3321"], "supercell_matrix": [[-2, -3, -1], [0, 2, -1], [3, 0, -1]], "nearest_image_Å": 12.7, "means_over_directions_in_r²SCAN": {"optical_permittivity": 3.1, "static_permittivity": 10.1, "mean_longitudinal_optical_phonon_meV": 108}, "masses_of_one_band_and_valley_in_HSE06": {"electron": {"density_of_states": 0.38, "harmonic_mean": 0.38}, "hole": {"density_of_states": 2.1, "harmonic_mean": 0.9}}}, "notes_on_the_results": {"notes_with_values_in_HSE06_unless_they_name_another_method": ["In Pt_Al(-4), Pt has left its site.", "Pt_Al(-4) is never the lowest charge (a negative U), by at least 0.84 eV: -3 and -5 are equal at 7.55 eV from the valence band's edge.", "The search for starts, in HSE06 or r²SCAN, met a state well under its own lowest Pt_Al(-5), at this charge or another, in which the host had rearranged further or another defect had formed. That state wasn't taken as a start.", "When the lowest Pt_Al(-5) was given a hole, it relaxed to a state 0.46 eV above the lowest Pt_Al(-4).", "In HSE06, DD-r²SCAN, HISS and r²SCAN the charge correction of Pt_Al(-4) is large or fits poorly, so the level is less sure.", "In HSE06, DD-r²SCAN, HISS and r²SCAN the charge correction of Pt_Al(-5) is large or fits poorly, so the level is less sure.", "In HSE06, DD-r²SCAN, HISS and r²SCAN an atom moves by over 0.6 Å, so one straight vibration describes the change only roughly."]}, "run_times": ["HSE06 relaxation and search for lower electronic states in our DFT code, 4 runs (190 atoms): 19 to 38 s each on one H100.", "HSE06 in our DFT code: both charges' relaxations, the points of both curves, and the searches for lower electronic states (190 atoms): 187 s on one H100.", "HSE06 relaxation of the perfect supercell, and band edges in the primitive cell, in our DFT code (190 atoms): 22 s on one H200.", "HSE06 electron–phonon couplings with the band edges in our DFT code (190 atoms): 114 s on one H100.", "DD-r²SCAN in our DFT code: both charges' relaxations, the points of both curves, and the searches for lower electronic states (190 atoms): 417 s on one H100.", "DD-r²SCAN relaxation of the perfect supercell, and band edges in the primitive cell, in our DFT code (190 atoms): 15 s on one H100.", "HISS in our DFT code: both charges' relaxations, the points of both curves, and the searches for lower electronic states (190 atoms): 279 s on one H100.", "HISS relaxation of the perfect supercell, and band edges in the primitive cell, in our DFT code (190 atoms): 28 s on one H200.", "r²SCAN in our DFT code: both charges' relaxations, the points of both curves, and the searches for lower electronic states (190 atoms): 845 s on 32 vCPUs (AMD EPYC 9755).", "r²SCAN relaxation of the perfect supercell, and band edges in the primitive cell, in our DFT code (190 atoms): 20 s on 32 vCPUs (Intel Xeon)."]}